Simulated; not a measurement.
{"formula": "Li4Y3PaTe8", "space_group": "R-3m", "property": "altermagnetism and spin splitting", "method": {"name": "r²SCAN+rVV10", "program": "dft", "known_error": "Its classing of a given order agreed with a second analysis for all 137 antiferromagnets in our tests, so it is as sure as the calculated order and structure."}, "notes": ["The values leave out spin–orbit coupling.", "The remaining notes are on the crystal's structure and ground state.", "Few compounds of Pa have been made, so a missing competing phase is likelier than usual.", "A partly filled 5f shell has several states in r²SCAN, and a calculation can end in one that is up to 0.1 eV per atom above the lowest, with another gap and another ranking of the magnetic orders. In our tests, r²SCAN's volumes for metals with moments on uranium, plutonium or americium ran from 6% too small to 15% too large.", "r²SCAN+rVV10 can give a metal moments that are too large, or that the real one lacks, and can choose the wrong order."], "caution": "The crystal's structure or ground state is in some doubt; see the notes after the results.", "structure": {"cell": {"a": 8.652, "c": 21.125}, "sites": [["Li", "3a", 0, 0, 0], ["Li", "9e", 0.5, 0, 0], ["Y", "9d", 0.5, 0, 0.5], ["Pa", "3b", 0, 0, 0.5], ["Te", "6c", 0, 0, 0.2519], ["Te", "18h", 0.1649, 0.8351, 0.0803]], "relaxed_in": "r²SCAN+rVV10", "starting_structure": "a calculated one from the Alexandria database"}, "values": {"is_altermagnet": false, "largest_spin_moment_within_a_sphere_μB": 1.34}, "ground_state": {"method": "r²SCAN+rVV10", "program": "dft", "energy_above_hull_meV_per_atom": 22, "magnetic_order": "antiferromagnetic", "kind_of_order_is_decided_in_this_method": false}, "notes_on_the_results": {"notes": ["In the calculated order, spins are opposed in 1/3 of the Pa–Pa pairs at 8.63 Å and in 2/3 at 8.65 Å. The real crystal's pattern can be another.", "It isn't an altermagnet, since a translation takes one spin's atoms to the other's, which makes the two spins' bands the same at every k-point. None of the orders that were searched is one.", "The remaining notes are on the crystal's structure and ground state.", "The moments on protactinium are the spins alone, without the orbital moment, which opposes the spin and is usually as large or larger. The real moments on protactinium, and their order, may be quite different, and in many such metals they vanish.", "The magnetic order is undecided, since the states that were compared may fill their orbitals differently.", "The ground state's Fermi level lies about 0.5 eV above a gap of about 1.2 eV, with 4 electrons between them for every 32 atoms. DFT can miss strong correlation in the 5f bands of protactinium, so the real states at the Fermi level may be quite different."]}}